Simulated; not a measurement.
{"formula": "Sc2InSn3", "space_group": "I4_1/amd", "property": "relaxed structure and formation energy", "method": {"name": "r²SCAN", "program": "dft", "known_error": "On alloys and other crystals with few anions or none in our tests, it missed measured formation enthalpies by 0.05 eV per atom and volumes by 1.5% on average. Its competing phases and elements may have used any of our builds. Put on one zero, their energies agreed within 0.13 meV per atom in nine of ten, but about one magnetic run in fifty ended in another state."}, "notes": ["A learned potential took the relaxation's first steps, and DFT finished it. No distortion of lower symmetry was looked for, except any that an order of spins or orbitals brings, so the crystal may be unstable against one.", "The values with spin–orbit coupling rest on a further run, with no atom moved. All the others leave it out.", "The hull is built from a list of measured and predicted phases of these elements, in the same method. Most of those were relaxed by a learned potential and then loosely by DFT, which in a few left the potential's cell as it was.", "In our tests the cohesive energies of 22 transition metals missed by 0.4 eV per atom on average, and a compound carries its elements' errors in proportion.", "The states at the Fermi level are averaged over about 0.1 eV.", "A label such as Sn1 counts that element's sites, in the structure's order.", "The formation energy is relative to hcp Sc (ferromagnetic in r²SCAN, unlike the real metal; the moments lower that metal by about 40 meV per Sc atom), tetragonal In and grey Sn.", "Our list of phases has no other structure of this formula, so none was compared.", "r²SCAN puts grey tin, the reference for Sn, about 0.1 eV per atom too far below white tin, the metal (against the real difference in Mehl et al., arXiv:2010.07168). So a metal's formation energy can be about 0.1 eV too high for each Sn atom, as our fit to measured intermetallics also finds, with a wide scatter. That changes its energy above the hull only where elemental Sn is a competing phase."], "structure": {"origin_choice": 2, "cell": {"a": 4.231, "c": 31.146}, "sites": [["Sc", "8e", 0, 0.25, 0.2036], ["In", "4a", 0, 0.75, 0.125], ["Sn", "4b", 0, 0.25, 0.375], ["Sn", "8e", 0, 0.25, 0.0343]], "relaxed_in": "r²SCAN", "before_relaxation": {"source": "a calculated one, made by putting other elements into a structure from the Materials Project or the Crystallography Open Database and relaxing it with the learned potential PET-OMat", "space_group": "I4_1/amd", "origin_choice": 2, "cell": {"a": 4.266, "c": 31.169}, "sites": [["Sc", "8e", 0, 0.25, 0.2033], ["In", "4a", 0, 0.75, 0.125], ["Sn", "4b", 0, 0.25, 0.375], ["Sn", "8e", 0, 0.25, 0.0349]]}}, "values": {"formation_energy_eV_per_atom": -0.486, "energy_above_hull_meV_per_atom": 0, "cohesive_energy_eV_per_atom": 3.86, "band_gap_eV": 0.0, "states_at_fermi_level_per_eV_per_atom": 0.41, "unenhanced_sommerfeld_coefficient_mJ_per_K2_per_mol_of_atoms": 0.97, "density_g_per_cm3": 6.68, "volume_Å3_per_atom": 23.24, "magnetic_order": "none", "formation_energy_with_spin_orbit_eV_per_atom": -0.487, "band_gap_with_spin_orbit_eV": 0.0, "states_at_fermi_level_with_spin_orbit_per_eV_per_atom": 0.42, "dimensions_of_bonding": 3, "is_polar": false, "nearest_neighbours_Å": {"In–Sn": 2.99, "Sn–Sn": 3.01, "Sc–Sn": 3.02}, "neighbours": {"Sc": "8 Sn (4 at 3.02, 2 at 3.24 and 2 at 3.29 Å), 2 In at 3.24 Å and 2 Sc at 3.58 Å [distorted cuboctahedron]", "In": "8 Sn (4 at 2.99 and 4 at 3.53 Å) and 4 Sc at 3.24 Å [distorted cuboctahedron]", "Sn1": "4 In at 2.99 Å, 4 Sc at 3.24 Å and 4 Sn at 3.53 Å [distorted cuboctahedron]", "Sn2": "4 Sn (2 at 3.01 and 2 at 3.53 Å), 6 Sc (4 at 3.02 and 2 at 3.29 Å) and 2 In at 3.53 Å [distorted cuboctahedron]"}, "lowest_mixture_of_other_formulas": [{"formula": "ScSn2", "space_group": "I4_1/amd", "share_of_atoms": 0.667, "formation_energy_eV_per_atom": -0.473, "structure_is_from": "the Materials Project"}, {"formula": "ScIn3", "space_group": "Pm-3m", "share_of_atoms": 0.222, "formation_energy_eV_per_atom": -0.396, "structure_is_from": "the Materials Project"}, {"formula": "ScSn", "space_group": "I4_1/amd", "share_of_atoms": 0.111, "formation_energy_eV_per_atom": -0.695, "structure_is_by_analogy": true}], "energy_above_that_mixture_meV_per_atom": -5}, "notes_on_the_results": {"notes": ["No lower state came from starting with parallel spins."]}, "run_times": {"relaxation_and_ground_state": ["The learned potential PET-MAD, first guess at the structure, which DFT may not use (12 atoms): 16 s on 4 vCPUs (AMD EPYC).", "r²SCAN single point, 5 runs (12 atoms): from 12 s (144 k-points, light settings) to 23 s (324 k-points) on 4 vCPUs (AMD EPYC), summing to 86 s.", "r²SCAN relaxation, 2 runs (12 atoms): 11 s (243 k-points, 6 steps) and 13 s (324 k-points, 4 steps) on 16 vCPUs (AMD EPYC).", "r²SCAN single point with band energies (12 atoms, 243 k-points, bands at 106 k-points): 11 s on 16 vCPUs (AMD EPYC).", "r²SCAN single point with density of states (12 atoms, 81 k-points, 648-point k-mesh for the density of states): 11 s on 16 vCPUs (AMD EPYC).", "r²SCAN+SOC single point with density of states (12 atoms, 81 k-points, 648-point k-mesh for the density of states): 26 s on 16 vCPUs (AMD EPYC).", "Together these used 26 vCPU-minutes."]}}